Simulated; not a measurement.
{"formula": "SrCaPd5Ge2", "space_group": "P4/mmm", "property": "plasma frequency and Fermi velocity", "method": {"name": "r²SCAN", "program": "The DFT code and BoltzTraP2 26.3.1", "known_error": "In our tests on 28 metals, its plasma frequencies missed the measured ones by 13% in the median and were mostly too high, most of all in the magnets Fe and FeSn, at 1.7 and 2.6 times the measured."}, "notes": ["BoltzTraP2 interpolated the bands from 752 irreducible k-points. The sums over the Fermi surface are at 300 K, without spin–orbit coupling. The plasma frequency is Drude's, unscreened. All electrons are taken to have one mean free path λ, which isn't calculated. Correlations that make electrons heavier are left out."], "structure": {"cell": {"a": 4.309, "c": 9.089}, "sites": [["Sr", "1a", 0, 0, 0], ["Ca", "1b", 0, 0, 0.5], ["Pd", "1c", 0.5, 0.5, 0], ["Pd", "4i", 0, 0.5, 0.2341], ["Ge", "2h", 0.5, 0.5, 0.3603]], "relaxed_in": "r²SCAN", "starting_structure": "a calculated one from the Alexandria database"}, "values": {"plasma_frequency_eV": 4.3, "rms_fermi_velocity_1e5_m_per_s": 5.36, "resistivity_times_mean_free_path_1e-16_ohm_m2": 15.7, "lowest_plasma_frequency_eV": 4.29, "highest_plasma_frequency_eV": 4.32, "resistivity_times_mean_free_path_along_best_axis_1e-16_ohm_m2": 15.1, "resistivity_times_mean_free_path_along_worst_axis_1e-16_ohm_m2": 17.3}, "ground_state": {"method": "r²SCAN", "program": "dft", "energy_above_hull_meV_per_atom": 90, "magnetic_order": "none"}, "notes_on_the_results": {"notes": ["The plasma frequency is 4.29 eV in the ab plane and 4.32 along c, with a root mean square of 4.30. On their own k-mesh, these sums have 0.46 states per eV and atom at the Fermi level.", "The resistivity times λ is 15.1 × 10⁻¹⁶ Ω m² in the ab plane and 17.3 along c, with a harmonic mean of 15.7."]}, "run_times": {"this_property": ["r²SCAN single point with band energies (9 atoms, 294 k-points, bands at 56 k-points): 13 s on 4 vCPUs (AMD EPYC).", "r²SCAN single point with band energies, 6 runs (9 atoms, 294 k-points): from 9 s (bands at 126 k-points) to 25 s (bands at 320 k-points) on 16 vCPUs (AMD EPYC), summing to 97 s.", "BoltzTraP2, band interpolation and Boltzmann transport, 4 runs (9 atoms): from 4 s (5 bands, 56 irreducible k-points) to 10 s (6 bands, 752 irreducible k-points) on 4 vCPUs (Intel Xeon), summing to 29 s.", "Together these used 29 vCPU-minutes."]}}